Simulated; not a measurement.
{"series": "Core levels of the products of the adsorption of CO2 on Si(100)", "what_changes": "how the surface is ended", "about": "These values are gathered from the members' own records, and the series may have further members that aren't given here. A pair of members is compared in the methods that have both. The methods disagree on it if two put it in opposite orders, each by more than any stated margin, and it's otherwise too close to tell if one is within that margin. Signs are counted likewise. A percentage is null where the mean size is within the margin. Agreement between methods doesn't show that they're right.", "quantities": [{"quantity": "O 1s binding energy from the clean face's vacuum level, in eV", "methods_and_checks": ["Plane-wave PAW DFT in VASP 6.6.1, as the difference of total energies with and without a core hole, corrected on a surface for the hole's periodic images. Each functional takes the same structure, which r²SCAN+rVV10 in our DFT code relaxed, mostly from a learned potential's proposal. Each element's binding energies are tied to one measured line, so the functionals' agreement on their size shows little, and it's their changes between members that test them. The runs have a frozen core, and on our test molecules r²SCAN's 2p shifts of Al, Si, P and S were on average 6 to 7% larger than all-electron PySCF's, by up to 0.6 eV, and some metals' were off by as large a share or more. A small shift whose initial- and final-state parts nearly cancel can be off by a larger one. A member with unlike atoms of an element gives the sort that its note names. Unless the quantity names an element, that atom can be of another element from one member to the next, as the one that binds comes first. Outside metals each face has its own zero, its vacuum level, so a change of binding energy between faces includes that of their potentials, and spectra wouldn't show it as it stands. Members can differ in their site and coverage, and their own records have the known errors."], "members": [{"member": "Si(100)-(2×1), with one F on each dimer atom", "note": "1s of O in CO2, bonded to C, and to Si of the surface", "r²SCAN": 538.39, "HSE06": 538.39, "PBEsol": 538.38}, {"member": "Si(100)-(2×1), with one H on each dimer atom", "note": "1s of O in CO2, bonded to C, and to Si of the surface", "r²SCAN": 536.79, "HSE06": 536.71, "PBEsol": 536.83}, {"member": "Si(100)-(2×1), with one NH₂ and one H on each dimer, and every NH₂ on the same side of the row", "note": "1s of O in CO2, bonded to C, and to Si of the surface", "r²SCAN": 536.26, "HSE06": 536.22, "PBEsol": 536.28}, {"member": "Si(100)-(2×1), with one OH and one H on each dimer, and every OH on the same side of the row", "note": "1s of O in CO2, bonded to C, and to Si of the surface", "r²SCAN": 536.61, "HSE06": 536.61, "PBEsol": 536.63}], "agreement": {"margin": 0.1, "all methods": {"on_each_member's_sign": {"agree": 4, "disagree": 0}, "on_each_pair's_order": {"agree": 5, "disagree": 0, "too_close_to_tell": 1}}, "HSE06 against r²SCAN": {"on_each_member's_sign": {"agree": 4, "disagree": 0}, "on_each_pair's_order": {"agree": 5, "disagree": 0, "too_close_to_tell": 1}, "mean_difference": -0.03, "mean_absolute_difference_as_percent_of_the_mean_size": 0.0, "mean_absolute_difference_in_changes_between_members_as_percent_of_their_mean_size": 4.3}, "PBEsol against r²SCAN": {"on_each_member's_sign": {"agree": 4, "disagree": 0}, "on_each_pair's_order": {"agree": 6, "disagree": 0}, "mean_difference": 0.0175, "mean_absolute_difference_as_percent_of_the_mean_size": 0.0, "mean_absolute_difference_in_changes_between_members_as_percent_of_their_mean_size": 2.3}}}, {"quantity": "shift from free CO2's O bonded to C, in eV", "methods_and_checks": ["Plane-wave PAW DFT in VASP 6.6.1, as the difference of total energies with and without a core hole, corrected on a surface for the hole's periodic images. Each functional takes the same structure, which r²SCAN+rVV10 in our DFT code relaxed, mostly from a learned potential's proposal. Each element's binding energies are tied to one measured line, so the functionals' agreement on their size shows little, and it's their changes between members that test them. The runs have a frozen core, and on our test molecules r²SCAN's 2p shifts of Al, Si, P and S were on average 6 to 7% larger than all-electron PySCF's, by up to 0.6 eV, and some metals' were off by as large a share or more. A small shift whose initial- and final-state parts nearly cancel can be off by a larger one. A member with unlike atoms of an element gives the sort that its note names. Unless the quantity names an element, that atom can be of another element from one member to the next, as the one that binds comes first. Outside metals each face has its own zero, its vacuum level, so a change of binding energy between faces includes that of their potentials, and spectra wouldn't show it as it stands. Members can differ in their site and coverage, and their own records have the known errors."], "members": [{"member": "Si(100)-(2×1), with one F on each dimer atom", "note": "1s of O in CO2, bonded to C, and to Si of the surface; counted from free CO2's O bonded to C", "r²SCAN": -3.06, "HSE06": -3.03, "PBEsol": -3.04}, {"member": "Si(100)-(2×1), with one H on each dimer atom", "note": "1s of O in CO2, bonded to C, and to Si of the surface; counted from free CO2's O bonded to C", "r²SCAN": -4.66, "HSE06": -4.71, "PBEsol": -4.6}, {"member": "Si(100)-(2×1), with one NH₂ and one H on each dimer, and every NH₂ on the same side of the row", "note": "1s of O in CO2, bonded to C, and to Si of the surface; counted from free CO2's O bonded to C", "r²SCAN": -5.19, "HSE06": -5.21, "PBEsol": -5.15}, {"member": "Si(100)-(2×1), with one OH and one H on each dimer, and every OH on the same side of the row", "note": "1s of O in CO2, bonded to C, and to Si of the surface; counted from free CO2's O bonded to C", "r²SCAN": -4.83, "HSE06": -4.81, "PBEsol": -4.8}], "agreement": {"margin": 0.1, "all methods": {"on_each_member's_sign": {"agree": 4, "disagree": 0}, "on_each_pair's_order": {"agree": 5, "disagree": 0, "too_close_to_tell": 1}}, "HSE06 against r²SCAN": {"on_each_member's_sign": {"agree": 4, "disagree": 0}, "on_each_pair's_order": {"agree": 5, "disagree": 0, "too_close_to_tell": 1}, "mean_difference": -0.005, "mean_absolute_difference_as_percent_of_the_mean_size": 0.7, "mean_absolute_difference_in_changes_between_members_as_percent_of_their_mean_size": 4.3}, "PBEsol against r²SCAN": {"on_each_member's_sign": {"agree": 4, "disagree": 0}, "on_each_pair's_order": {"agree": 6, "disagree": 0}, "mean_difference": 0.0375, "mean_absolute_difference_as_percent_of_the_mean_size": 0.8, "mean_absolute_difference_in_changes_between_members_as_percent_of_their_mean_size": 2.0}}}, {"quantity": "C 1s binding energy from the clean face's vacuum level, in eV", "methods_and_checks": ["Plane-wave PAW DFT in VASP 6.6.1, as the difference of total energies with and without a core hole, corrected on a surface for the hole's periodic images. Each functional takes the same structure, which r²SCAN+rVV10 in our DFT code relaxed, mostly from a learned potential's proposal. Each element's binding energies are tied to one measured line, so the functionals' agreement on their size shows little, and it's their changes between members that test them. The runs have a frozen core, and on our test molecules r²SCAN's 2p shifts of Al, Si, P and S were on average 6 to 7% larger than all-electron PySCF's, by up to 0.6 eV, and some metals' were off by as large a share or more. A small shift whose initial- and final-state parts nearly cancel can be off by a larger one. A member with unlike atoms of an element gives the sort that its note names. Unless the quantity names an element, that atom can be of another element from one member to the next, as the one that binds comes first. Outside metals each face has its own zero, its vacuum level, so a change of binding energy between faces includes that of their potentials, and spectra wouldn't show it as it stands. Members can differ in their site and coverage, and their own records have the known errors."], "members": [{"member": "Si(100)-(2×1), with one F on each dimer atom", "note": "1s of C in CO2, bonded to 2 O, and to Si of the surface; its own record has a doubt. Its energy was slow to settle, probably as electrons drifted into a level that the hole pulls down, so every functional's value may include some or all of that transfer.", "r²SCAN": 293.65, "HSE06": 293.97, "PBEsol": 293.52}, {"member": "Si(100)-(2×1), with one H on each dimer atom", "note": "1s of C in CO2, bonded to 2 O, and to Si of the surface; its own record has a doubt. Its energy was slow to settle, probably as electrons drifted into a level that the hole pulls down, so every functional's value may include some or all of that transfer.", "r²SCAN": 292.11, "HSE06": 292.34, "PBEsol": 292.03}, {"member": "Si(100)-(2×1), with one NH₂ and one H on each dimer, and every NH₂ on the same side of the row", "note": "1s of C in CO2, bonded to 2 O, and to Si of the surface; its own record has a doubt. Its energy was slow to settle, probably as electrons drifted into a level that the hole pulls down, so every functional's value may include some or all of that transfer.", "r²SCAN": 291.55, "HSE06": 291.85, "PBEsol": 291.48}, {"member": "Si(100)-(2×1), with one OH and one H on each dimer, and every OH on the same side of the row", "note": "1s of C in CO2, bonded to 2 O, and to Si of the surface; its own record has a doubt. Its energy was slow to settle, probably as electrons drifted into a level that the hole pulls down, so every functional's value may include some or all of that transfer.", "r²SCAN": 291.87, "HSE06": 292.23, "PBEsol": 291.85}], "agreement": {"margin": 0.1, "all methods": {"on_each_member's_sign": {"agree": 4, "disagree": 0}, "on_each_pair's_order": {"agree": 6, "disagree": 0}}, "HSE06 against r²SCAN": {"on_each_member's_sign": {"agree": 4, "disagree": 0}, "on_each_pair's_order": {"agree": 6, "disagree": 0}, "mean_difference": 0.303, "mean_absolute_difference_as_percent_of_the_mean_size": 0.1, "mean_absolute_difference_in_changes_between_members_as_percent_of_their_mean_size": 6.3}, "PBEsol against r²SCAN": {"on_each_member's_sign": {"agree": 4, "disagree": 0}, "on_each_pair's_order": {"agree": 6, "disagree": 0}, "mean_difference": -0.075, "mean_absolute_difference_as_percent_of_the_mean_size": 0.0, "mean_absolute_difference_in_changes_between_members_as_percent_of_their_mean_size": 5.2}}}, {"quantity": "shift from free CO2's C bonded to 2 O, in eV", "methods_and_checks": ["Plane-wave PAW DFT in VASP 6.6.1, as the difference of total energies with and without a core hole, corrected on a surface for the hole's periodic images. Each functional takes the same structure, which r²SCAN+rVV10 in our DFT code relaxed, mostly from a learned potential's proposal. Each element's binding energies are tied to one measured line, so the functionals' agreement on their size shows little, and it's their changes between members that test them. The runs have a frozen core, and on our test molecules r²SCAN's 2p shifts of Al, Si, P and S were on average 6 to 7% larger than all-electron PySCF's, by up to 0.6 eV, and some metals' were off by as large a share or more. A small shift whose initial- and final-state parts nearly cancel can be off by a larger one. A member with unlike atoms of an element gives the sort that its note names. Unless the quantity names an element, that atom can be of another element from one member to the next, as the one that binds comes first. Outside metals each face has its own zero, its vacuum level, so a change of binding energy between faces includes that of their potentials, and spectra wouldn't show it as it stands. Members can differ in their site and coverage, and their own records have the known errors."], "members": [{"member": "Si(100)-(2×1), with one F on each dimer atom", "note": "1s of C in CO2, bonded to 2 O, and to Si of the surface; counted from free CO2's C bonded to 2 O; its own record has a doubt. Its energy was slow to settle, probably as electrons drifted into a level that the hole pulls down, so every functional's value may include some or all of that transfer.", "r²SCAN": -3.98, "HSE06": -3.94, "PBEsol": -3.86}, {"member": "Si(100)-(2×1), with one H on each dimer atom", "note": "1s of C in CO2, bonded to 2 O, and to Si of the surface; counted from free CO2's C bonded to 2 O; its own record has a doubt. Its energy was slow to settle, probably as electrons drifted into a level that the hole pulls down, so every functional's value may include some or all of that transfer.", "r²SCAN": -5.52, "HSE06": -5.57, "PBEsol": -5.35}, {"member": "Si(100)-(2×1), with one NH₂ and one H on each dimer, and every NH₂ on the same side of the row", "note": "1s of C in CO2, bonded to 2 O, and to Si of the surface; counted from free CO2's C bonded to 2 O; its own record has a doubt. Its energy was slow to settle, probably as electrons drifted into a level that the hole pulls down, so every functional's value may include some or all of that transfer.", "r²SCAN": -6.08, "HSE06": -6.06, "PBEsol": -5.89}, {"member": "Si(100)-(2×1), with one OH and one H on each dimer, and every OH on the same side of the row", "note": "1s of C in CO2, bonded to 2 O, and to Si of the surface; counted from free CO2's C bonded to 2 O; its own record has a doubt. Its energy was slow to settle, probably as electrons drifted into a level that the hole pulls down, so every functional's value may include some or all of that transfer.", "r²SCAN": -5.76, "HSE06": -5.69, "PBEsol": -5.53}], "agreement": {"margin": 0.1, "all methods": {"on_each_member's_sign": {"agree": 4, "disagree": 0}, "on_each_pair's_order": {"agree": 6, "disagree": 0}}, "HSE06 against r²SCAN": {"on_each_member's_sign": {"agree": 4, "disagree": 0}, "on_each_pair's_order": {"agree": 6, "disagree": 0}, "mean_difference": 0.02, "mean_absolute_difference_as_percent_of_the_mean_size": 0.8, "mean_absolute_difference_in_changes_between_members_as_percent_of_their_mean_size": 5.8}, "PBEsol against r²SCAN": {"on_each_member's_sign": {"agree": 4, "disagree": 0}, "on_each_pair's_order": {"agree": 6, "disagree": 0}, "mean_difference": 0.177, "mean_absolute_difference_as_percent_of_the_mean_size": 3.3, "mean_absolute_difference_in_changes_between_members_as_percent_of_their_mean_size": 5.4}}}, {"quantity": "shift from the substrate's own line, of a surface atom that the species has changed, in eV", "methods_and_checks": ["Plane-wave PAW DFT in VASP 6.6.1, as the difference of total energies with and without a core hole, corrected on a surface for the hole's periodic images. Each functional takes the same structure, which r²SCAN+rVV10 in our DFT code relaxed, mostly from a learned potential's proposal. Each element's binding energies are tied to one measured line, so the functionals' agreement on their size shows little, and it's their changes between members that test them. The runs have a frozen core, and on our test molecules r²SCAN's 2p shifts of Al, Si, P and S were on average 6 to 7% larger than all-electron PySCF's, by up to 0.6 eV, and some metals' were off by as large a share or more. A small shift whose initial- and final-state parts nearly cancel can be off by a larger one. A member with unlike atoms of an element gives the sort that its note names. Unless the quantity names an element, that atom can be of another element from one member to the next, as the one that binds comes first. Outside metals each face has its own zero, its vacuum level, so a change of binding energy between faces includes that of their potentials, and spectra wouldn't show it as it stands. Members can differ in their site and coverage, and their own records have the known errors."], "members": [{"member": "Si(100)-(2×1), with one F on each dimer atom", "note": "2p3/2 of surface Si bonded to F and 2 Si, and to O of the species", "r²SCAN": 2.05, "HSE06": 2.03, "PBEsol": 1.84}, {"member": "Si(100)-(2×1), with one H on each dimer atom", "note": "2p3/2 of surface Si bonded to H and 2 Si, and to O of the species", "r²SCAN": 1.28, "HSE06": 1.26, "PBEsol": 1.12}, {"member": "Si(100)-(2×1), with one NH₂ and one H on each dimer, and every NH₂ on the same side of the row", "note": "2p3/2 of surface Si bonded to N and 2 Si, and to O of the species", "r²SCAN": 1.55, "HSE06": 1.53, "PBEsol": 1.37}, {"member": "Si(100)-(2×1), with one OH and one H on each dimer, and every OH on the same side of the row", "note": "2p3/2 of surface Si bonded to O and 2 Si, and to O of the species", "r²SCAN": 1.8, "HSE06": 1.78, "PBEsol": 1.61}], "agreement": {"margin": 0.1, "all methods": {"on_each_member's_sign": {"agree": 4, "disagree": 0}, "on_each_pair's_order": {"agree": 6, "disagree": 0}}, "HSE06 against r²SCAN": {"on_each_member's_sign": {"agree": 4, "disagree": 0}, "on_each_pair's_order": {"agree": 6, "disagree": 0}, "mean_difference": -0.02, "mean_absolute_difference_as_percent_of_the_mean_size": 1.2, "mean_absolute_difference_in_changes_between_members_as_percent_of_their_mean_size": 0.0}, "PBEsol against r²SCAN": {"on_each_member's_sign": {"agree": 4, "disagree": 0}, "on_each_pair's_order": {"agree": 6, "disagree": 0}, "mean_difference": -0.185, "mean_absolute_difference_as_percent_of_the_mean_size": 11.1, "mean_absolute_difference_in_changes_between_members_as_percent_of_their_mean_size": 6.2}}}]}